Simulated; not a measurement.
{"formula": "La4ZnIn", "space_group": "C2/m", "property": "plasma frequency and Fermi velocity", "method": {"name": "r²SCAN", "program": "The DFT code and BoltzTraP2 26.3.1", "known_error": "In our tests on 28 metals, its plasma frequencies missed the measured ones by 13% in the median and were mostly too high, most of all in the magnets Fe and FeSn, at 1.7 and 2.6 times the measured."}, "notes": ["BoltzTraP2 interpolated the bands from 853 irreducible k-points. The sums over the Fermi surface are at 300 K, without spin–orbit coupling. The plasma frequency is Drude's, unscreened. All electrons are taken to have one mean free path λ, which isn't calculated. Correlations that make electrons heavier are left out.", "These are the figures of the magnetic order that is given, and can change much with that order.", "The remaining notes are on the crystal's structure and ground state.", "r²SCAN can give a metal moments that are too large, or that the real one lacks, and can choose the wrong order."], "caution": "The crystal's structure or ground state is in some doubt; see the notes after the results.", "structure": {"cell": {"a": 12.791, "b": 3.958, "c": 7.996, "beta": 108.13}, "sites": [["La", "4i", 0.3515, 0, 0.6883], ["La", "4i", 0.3579, 0, 0.1652], ["Zn", "2a", 0, 0, 0], ["In", "2c", 0, 0, 0.5]], "relaxed_in": "r²SCAN", "starting_structure": "a calculated one from the Alexandria database"}, "values": {"plasma_frequency_eV": 3.44, "rms_fermi_velocity_1e5_m_per_s": 4.34, "resistivity_times_mean_free_path_1e-16_ohm_m2": 19.4, "lowest_plasma_frequency_eV": 2.86, "highest_plasma_frequency_eV": 3.73, "resistivity_times_mean_free_path_along_best_axis_1e-16_ohm_m2": 16.4, "resistivity_times_mean_free_path_along_worst_axis_1e-16_ohm_m2": 28.1, "spin_polarisation_of_current_percent": 11}, "ground_state": {"method": "r²SCAN", "program": "dft", "energy_above_hull_meV_per_atom": 35, "magnetic_order": "ferromagnetic", "kind_of_order_is_decided_in_this_method": false}, "notes_on_the_results": {"notes": ["The plasma frequency is 3.73 eV along b, 3.67 along c and 2.86 normal to the bc plane, with a root mean square of 3.44.", "The resistivity times λ is 16.4 × 10⁻¹⁶ Ω m² along c, 17.3 along b and 28.1 normal to the bc plane, with a harmonic mean of 19.4.", "The mean plasma frequency is 2.57 eV for the majority spin and 2.29 eV for the minority spin, which add in squares. In these sums the two spins have 0.50 and 0.27 states per eV and atom, with root-mean-square velocities of 4.02 and 4.85 × 10⁵ m/s. With one relaxation time, the current's spin polarisation is 11%, in favour of the majority spin.", "The remaining notes are on the crystal's structure and ground state.", "The crystal's relaxation moved far from the starting structure.", "The magnetic order is undecided, since a rougher run with opposed spins, which are slight within the atomic spheres, ended near or below parallel spins and wasn't followed up."]}, "run_times": {"this_property": ["r²SCAN single point with band energies, 5 runs (6 atoms, 648 k-points, spin-polarised): from 25 s (bands at 111 k-points) to 48 s (bands at 853 k-points) on 16 vCPUs (AMD EPYC), summing to 2.7 min.", "BoltzTraP2, band interpolation and Boltzmann transport, 3 runs (6 atoms, 12 bands): from 6 s (111 irreducible k-points) to 9 s (853 irreducible k-points) on 4 vCPUs (AMD EPYC), summing to 22 s.", "Together these used 45 vCPU-minutes."]}}